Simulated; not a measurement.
{"formula": "NbN", "space_group": "Fm-3m", "property": "relaxed structure and ground state", "method": {"name": "B3LYP", "program": "dft", "in_general": "The crystal is relaxed with density functional theory in a plane-wave PAW code, using B3LYP, a hybrid functional that was fitted to molecules, with a fifth of exact exchange, with spin. DFT starts from a learned potential's guess (PET-MAD or PET-OMat) where that lies near the starting structure, and from the starting structure too where the guess goes far. A few collinear magnetic orders are tried wherever a moment survives, and the relaxation keeps the starting symmetry unless such an order lowers it. All this is at 0 K, for perfectly ordered crystals, without zero-point energy, spin–orbit coupling, a Hubbard U or long-range dispersion forces. Here r²SCAN relaxes each crystal first and searches its magnetic orders. B3LYP then relaxes it again on a coarser k-mesh, and its energy is corrected to the usual mesh by the change that r²SCAN shows between the two. In HSE06, where we tested it, that leaves an error of about 2 meV per atom in an insulator, and up to 20 in a metal. Where both functionals give a crystal no moments and a gap of over 0.15 eV, and r²SCAN shows that the coarser mesh displaces its structure, that is corrected in the same way."}, "notes": ["B3LYP began from r²SCAN's result, and ran on a coarser k-mesh. Its energy is corrected to the usual mesh by the change that r²SCAN shows between the two, which in a metal leaves it uncertain by 5 to 20 meV per atom."], "structure": {"cell": {"a": 4.433}, "sites": [["Nb", "4a", 0, 0, 0], ["N", "4b", 0.5, 0.5, 0.5]], "relaxed_in": "B3LYP", "starting_structure": "a measured one from the Crystallography Open Database", "before_relaxation": {"space_group": "Fm-3m", "cell": {"a": 4.382}, "sites": [["Nb", "4a", 0, 0, 0], ["N", "4b", 0.5, 0.5, 0.5]]}}, "values": {"volume_Å3_per_atom": 10.89, "density_g_per_cm3": 8.15, "formation_energy_eV_per_atom": -0.927, "band_gap_eV": 0.0, "magnetic_order": "none"}, "measured": ["Measured at an unlisted temperature: a = 4.382 Å (Yen et al., Journal of Applied Physics 38, 2268, 1967; COD 1539407). The relaxed volume is 3.5% larger."], "notes_on_the_results": {"notes": ["Relaxed NbN: space group Fm-3m, 2 atoms in the primitive cell, 10.89 Å³ per atom, 8.15 g/cm³", "Neighbours: Nb has 6 N at 2.22 Å and 12 Nb at 3.13 Å [NbN₆ octahedron]. N has 6 Nb at 2.22 Å.", "Formation energy: −0.927 eV per atom, from bcc Nb (space group Im-3m) and N₂ molecules.", "Magnetism: no moments. No lower state with moments came from a search in r²SCAN, or from a start with high spins in B3LYP. B3LYP wasn't started with opposed spins, with which it often opens a gap in a salt whose d levels are partly filled. So such a state may lie lower.", "r²SCAN had relaxed the crystal to 10.73 Å³ per atom.", "Band gap (B3LYP): none, so it is a metal."]}, "run_times": {"this_calculation": ["r²SCAN single point, 6 runs (2 atoms): from 1 s (2,000 k-points) to 5 s (432 k-points, spin-polarised) on 4 vCPUs, summing to 17 s.", "r²SCAN relaxation, 3 runs (2 atoms, 4 steps): from 8 s (21×21×21 k-mesh) to 12 s (16×16×16 k-mesh, spin-polarised) on 4 vCPUs (AMD EPYC), summing to 30 s.", "r²SCAN+U single point, 22 runs: from 2 s (2 atoms, 432 k-points, spin-polarised) to 4.8 min (4 atoms, 1,372 k-points, spin-polarised, light settings) on 4 vCPUs (Intel Xeon), summing to 13 min.", "r²SCAN+U search for the lowest filling of the orbitals, 2 runs (spin-polarised, light settings): 4 s (2 atoms, 5×5×5 k-mesh) and 12 s (4 atoms, 64 k-points) on 4 vCPUs (Intel Xeon).", "B3LYP single point, 4 runs (2 atoms, 2,000 k-points): from 16 s to 34 s (spin-polarised) on 16 vCPUs (AMD EPYC), summing to 94 s.", "PBEsol+U single point (2 atoms, 5×5×5 k-mesh, spin-polarised): 1 s on 4 vCPUs (AMD EPYC).", "B3LYP relaxation (2 atoms, 2,000 k-points, 4 steps): 43 s on 16 vCPUs (AMD EPYC).", "Together these used 95 vCPU-minutes."]}}